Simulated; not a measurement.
{"formula": "Ta2NbRh", "space_group": "Fm-3m", "property": "plasma frequency and Fermi velocity", "method": {"name": "r²SCAN", "program": "The DFT code and BoltzTraP2 26.3.1", "known_error": "In our tests on 28 metals, its plasma frequencies missed the measured ones by 13% in the median and were mostly too high, most of all in the magnets Fe and FeSn, at 1.7 and 2.6 times the measured."}, "notes": ["BoltzTraP2 interpolated the bands from 680 irreducible k-points. The sums over the Fermi surface are at 300 K, without spin–orbit coupling. The plasma frequency is Drude's, unscreened. All electrons are taken to have one mean free path λ, which isn't calculated. Correlations that make electrons heavier are left out."], "structure": {"cell": {"a": 6.432}, "sites": [["Ta", "8c", 0.25, 0.25, 0.25], ["Nb", "4a", 0, 0, 0], ["Rh", "4b", 0.5, 0.5, 0.5]], "relaxed_in": "r²SCAN", "starting_structure": "a calculated one from the Open Quantum Materials Database"}, "values": {"plasma_frequency_eV": 3.88, "rms_fermi_velocity_1e5_m_per_s": 4.4, "resistivity_times_mean_free_path_1e-16_ohm_m2": 16.1}, "ground_state": {"method": "r²SCAN", "program": "dft", "energy_above_hull_meV_per_atom": 56, "magnetic_order": "none"}, "notes_on_the_results": {"notes": ["On their own k-mesh, these sums have 0.49 states per eV and atom at the Fermi level.", "The remaining notes are on the crystal's structure and ground state.", "Another structure of this formula, one from OQMD in space group Ama2, lies 56 meV per atom below the crystal."]}, "run_times": {"this_property": ["r²SCAN single point with band energies, 7 runs (4 atoms, 9×9×9 k-mesh): from 9 s (bands at 47 k-points) to 25 s (bands at 680 k-points) on 4 vCPUs (Intel Xeon), summing to 2.0 min.", "BoltzTraP2, band interpolation and Boltzmann transport, 4 runs (4 atoms, 4 bands): from 7 s (120 irreducible k-points) to 12 s (680 irreducible k-points) on 4 vCPUs (AMD EPYC), summing to 36 s.", "Together these used 10 vCPU-minutes."]}}